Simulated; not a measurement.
{"formula": "Ta4Nb3Mn", "space_group": "P4/mmm", "property": "relaxed structure and formation energy", "method": {"name": "r²SCAN", "program": "dft", "known_error": "On alloys and other crystals with few anions or none in our tests, it missed measured formation enthalpies by 0.05 eV per atom and volumes by 1.5% on average. Its competing phases and elements may have used any of our builds. Put on one zero, their energies agreed within 0.13 meV per atom in nine of ten, but about one magnetic run in fifty ended in another state."}, "notes": ["A learned potential took the relaxation's first steps, and DFT finished it. No distortion of lower symmetry was looked for, except any that an order of spins or orbitals brings, so the crystal may be unstable against one.", "The values with spin–orbit coupling rest on a further run, with no atom moved. All the others leave it out.", "The hull is built from a list of measured and predicted phases of these elements, in the same method. Most of those were relaxed by a learned potential and then loosely by DFT, which in a few left the potential's cell as it was.", "In our tests the cohesive energies of 22 transition metals missed by 0.4 eV per atom on average, and a compound carries its elements' errors in proportion.", "The states at the Fermi level are averaged over about 0.1 eV.", "A label such as Ta1 counts that element's sites, in the structure's order.", "The formation energy is relative to bcc Ta, bcc Nb and antiferromagnetic δ-Mn (lower in r²SCAN than its usual form).", "Our list of phases has no other structure of this formula, so none was compared."], "structure": {"cell": {"a": 3.21, "c": 13.234}, "sites": [["Ta", "2g", 0, 0, 0.1303], ["Ta", "2g", 0, 0, 0.388], ["Nb", "1c", 0.5, 0.5, 0], ["Nb", "2h", 0.5, 0.5, 0.2564], ["Mn", "1d", 0.5, 0.5, 0.5]], "relaxed_in": "r²SCAN", "before_relaxation": {"source": "a calculated one from the Alexandria database", "space_group": "P4/mmm", "cell": {"a": 3.231, "c": 13.263}, "sites": [["Ta", "2g", 0, 0, 0.1301], ["Ta", "2g", 0, 0, 0.3874], ["Nb", "1c", 0.5, 0.5, 0], ["Nb", "2h", 0.5, 0.5, 0.257], ["Mn", "1d", 0.5, 0.5, 0.5]]}}, "values": {"formation_energy_eV_per_atom": 0.021, "energy_above_hull_meV_per_atom": 58, "cohesive_energy_eV_per_atom": 6.77, "band_gap_eV": 0.0, "states_at_fermi_level_per_eV_per_atom": 1.04, "unenhanced_sommerfeld_coefficient_mJ_per_K2_per_mol_of_atoms": 2.46, "density_g_per_cm3": 12.88, "volume_Å3_per_atom": 17.05, "magnetic_order": "none", "formation_energy_with_spin_orbit_eV_per_atom": 0.014, "band_gap_with_spin_orbit_eV": 0.0, "states_at_fermi_level_with_spin_orbit_per_eV_per_atom": 1.04, "dimensions_of_bonding": 3, "is_polar": false, "nearest_neighbours_Å": {"Ta–Mn": 2.71, "Ta–Nb": 2.82}, "neighbours": {"Ta1": "8 Nb (4 at 2.82 and 4 at 2.85 Å) and 6 Ta (4 at 3.21, 1 at 3.41 and 1 at 3.45 Å)", "Ta2": "4 Mn at 2.71 Å, 4 Nb at 2.86 Å and 6 Ta (1 at 2.96, 4 at 3.21 and 1 at 3.41 Å)", "Nb1": "8 Ta at 2.85 Å and 6 Nb (4 at 3.21 and 2 at 3.39 Å)", "Nb2": "8 Ta (4 at 2.82 and 4 at 2.86 Å), 5 Nb (4 at 3.21 and 1 at 3.39 Å) and 1 Mn at 3.22 Å", "Mn": "8 Ta at 2.71 Å, 4 Mn at 3.21 Å and 2 Nb at 3.22 Å"}, "lowest_mixture_of_other_formulas": [{"formula": "Ta2Nb3", "space_group": "C2/m", "share_of_atoms": 0.625, "formation_energy_eV_per_atom": -0.005, "structure_is_by_analogy": true}, {"formula": "TaMn", "space_group": "Pm-3m", "share_of_atoms": 0.25, "formation_energy_eV_per_atom": -0.131, "structure_is_by_analogy": true}, {"formula": "Ta", "space_group": "P-42_1m", "share_of_atoms": 0.125, "formation_energy_eV_per_atom": -0.01, "lies_below_the_elements_reference": true, "structure_is_from": "the Materials Project"}], "energy_above_that_mixture_meV_per_atom": 58}, "notes_on_the_results": {"notes": ["This is the lowest state found from 11 collinear starts. With the two compared states relaxed and with the full k-points, this state lies 37 meV per Mn below parallel spins."]}, "run_times": {"relaxation_and_ground_state": ["The learned potential PET-OMat, first guess at the structure, which DFT may not use (8 atoms): 12 s on 4 vCPUs (AMD EPYC).", "r²SCAN single point, 12 runs: from 10 s (8 atoms, 324 k-points, light settings) to 53 s (16 atoms, 162 k-points, spin-polarised, light settings) on 4 vCPUs (AMD EPYC), summing to 4.5 min.", "r²SCAN single point, 5 runs (spin-polarised, light settings): from 14 s (16 atoms, 216 k-points) to 55 s (32 atoms, 108 k-points) on 16 vCPUs (AMD EPYC), summing to 2.2 min.", "r²SCAN relaxation (8 atoms, 256 k-points, 4 steps): 14 s on 4 vCPUs (AMD EPYC).", "r²SCAN relaxation, 2 runs (8 atoms, 256 k-points, spin-polarised): 8 s (2 steps) and 18 s (7 steps) on 16 vCPUs (AMD EPYC).", "r²SCAN single point (8 atoms, 288 k-points, spin-polarised, light settings): 37 s on 4 vCPUs (AMD EPYC).", "r²SCAN single point with band energies (8 atoms, 324 k-points, bands at 175 k-points): 19 s on 4 vCPUs (AMD EPYC).", "r²SCAN single point with density of states (8 atoms, 243 k-points, 1,944-point k-mesh for the density of states): 21 s on 4 vCPUs (AMD EPYC).", "r²SCAN+SOC single point with density of states (8 atoms, 243 k-points, 1,944-point k-mesh for the density of states): 22 s on 16 vCPUs (AMD EPYC).", "Together these used 72 vCPU-minutes."]}}